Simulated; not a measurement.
{"material": "amorphous Y₀.₆Er₀.₄O₁.₅ on SiGe", "family": "amorphous insulators on silicon, germanium and other cubic channels", "design": {"channel": "SiGe", "host": "Y", "guest": "Er", "share": 0.4, "nitrogen": 0}, "what": "one periodic stack of amorphous Y₀.₆Er₀.₄O₁.₅ and SiGe(001), with two interfaces", "formula": "Er18Y28Ge44O85Si44", "method": "A stack is periodic, with two abrupt interfaces on SiGe(001), and has no native oxide, interlayer, hydrogen or fixed charge. The insulator has just enough extra anions to take the electrons of the faces' cut bonds. The channel is an unstrained, ordered cell of eight atoms, and not a random alloy. The insulator was melted and quenched between the faces by the learned potential PET-MAD, with every mass set to 25 u, under restraints that keep the channel whole, its back bonds free of anions, the anions apart and the film unpolarised. Then r²SCAN relaxed it for up to about eight steps at one k-point, with the channel's inner planes held, and lined up the two sides by the potentials at their atoms. The insulator's edges are medians over 6 cells of the glass alone, which PET-MAD quenched and r²SCAN relaxed. They are from PBE0 with 1/ε∞ of exact exchange, in one snapshot of PET-MAD's zero-point and 300 K vibrations. The channel's edges are HSE06's at r²SCAN's lattice, with the valence edge raised as spin–orbit coupling raises r²SCAN's. The code is our DFT code, but for the channel's lattice and spin–orbit shift and the glass's ε∞, which are VASP's.", "check_against_measurements": {"summary": "This method failed its check, against internal photoemission from one group on 12 channels and photoemission from seven groups on silicon. Between channels, a change in the insulator's conduction edge over the channel's valence edge was 0.68 eV off (root mean square), where 0.5 was allowed and predicting no change gives 0.70. A change of insulator was 0.69 eV off for electrons, against 0.64, and 0.87 for holes, against 0.92. Without silica, both were about twice as far off as predicting no change. Against internal photoemission, the conduction edges of insulators other than silica lay 0.5 eV too low on silicon, on average, and 0.5 eV too high on germanium. Barriers for holes were 0.7 eV too high on average, and Al₂O₃'s and HfO₂'s on silicon 0.9 to 2.3 eV too high. Nine of the alloy channels weren't compared, SiGe among them. The channel's gap, which the barrier for electrons subtracts, is unchecked, as are the density, the permittivity and the bonds.", "properties": {}}, "known_limit": "Where our DFT code holds a lanthanide's 4f shell in the core, it uses pslibrary's PAW files with an added f projector. That projector was set by agreement with VASP, so a repeat in VASP isn't wholly independent.", "caveats": ["The potential feels no long-range field, and it sets where the ions near the interface end up, and so the interface's dipole. Melting eight pairs again in r²SCAN moved their mean barriers by up to 0.7 eV, and the standard errors leave that out.", "A stack has a gap if r²SCAN gives it over 0.3 eV at its one k-point. The others are averaged in, and the mean is unsound if they are the majority.", "The learned potential treated Er as Y. DFT has Er with its 4f shell in the core, so the edges leave out any 4f levels.", "By our own rule, a cell is partly crystallised if its cations' strongest Bragg peak is over half a perfect crystal's. Glassy ones have 0.15 to 0.4 of it, and some lie between.", "The hybrid's gaps of these glasses can miss those of real films by about 2 eV either way. Silica's is 9.9 eV against a measured 8.9 (Afanas'ev and Stesmans, 2000)."], "this_stack": {"electron_barrier_ev": 2.15, "hole_barrier_ev": 2.574, "r2scan_gap_at_one_k_point_ev": 1.12}, "mean_of_all_stacks": {"electron_barrier_ev": 1.859, "hole_barrier_ev": 2.867, "percent_with_a_gap": 100.0}, "partly_crystallised": false, "strongest_bragg_peak_of_the_cations": 0.265, "mean_atom_of_the_channel_faces": {"bonds_to_insulator_anions": 2.0, "bonds_to_insulator_cations": 0.0, "bonds_along_the_face": 0.0, "share_with_under_four_bonds": 0.0}, "largest_force_left_ev_angstrom": 0.117, "quench_ps": 13.8, "structure_from_learned_potential": {"lattice_angstrom": [[11.106, 0.0, 0.0], [0.0, 11.106, 0.0], [0.0, 0.0, 32.06]], "sites_fractional": [["Si", 0.0184, 0.011, 0.4338], ["Ge", 0.2368, 0.2207, 0.4308], ["Si", 0.0453, 0.5136, 0.4313], ["Ge", 0.237, 0.7458, 0.4356], ["Si", 0.5395, 0.0116, 0.4416], ["Ge", 0.7244, 0.2486, 0.4327], ["Si", 0.5109, 0.5267, 0.4315], ["Ge", 0.7434, 0.7167, 0.4365], ["Si", 0.1315, 0.3692, 0.3875], ["Ge", 0.3896, 0.1063, 0.3935], ["Si", 0.1149, 0.8719, 0.3894], ["Ge", 0.3835, 0.642, 0.3894], ["Si", 0.6075, 0.3781, 0.3881], ["Ge", 0.8807, 0.1313, 0.3938], ["Si", 0.6333, 0.8744, 0.3947], ["Ge", 0.8884, 0.6149, 0.3912], ["Si", 0.002, 0.2505, 0.3466], ["Ge", 0.2483, 0.9967, 0.3479], ["Si", 0.9998, 0.7462, 0.3462], ["Ge", 0.2547, 0.5051, 0.347], ["Si", 0.4965, 0.2436, 0.3469], ["Ge", 0.7522, 0.0023, 0.3491], ["Si", 0.5108, 0.7594, 0.347], ["Ge", 0.7472, 0.4975, 0.3473], ["Si", 0.1223, 0.125, 0.3031], ["Ge", 0.3778, 0.375, 0.3031], ["Si", 0.1223, 0.625, 0.3031], ["Ge", 0.3778, 0.875, 0.3031], ["Si", 0.6223, 0.125, 0.3031], ["Ge", 0.8778, 0.375, 0.3031], ["Si", 0.6223, 0.625, 0.3031], ["Ge", 0.8778, 0.875, 0.3031], ["Si", 0.0027, 0.0, 0.2598], ["Ge", 0.2472, 0.25, 0.2598], ["Si", 0.0027, 0.5, 0.2598], ["Ge", 0.2472, 0.75, 0.2598], ["Si", 0.5027, 0.0, 0.2598], ["Ge", 0.7472, 0.25, 0.2598], ["Si", 0.5027, 0.5, 0.2598], ["Ge", 0.7472, 0.75, 0.2598], ["Si", 0.1223, 0.375, 0.2165], ["Ge", 0.3778, 0.125, 0.2165], ["Si", 0.1223, 0.875, 0.2165], ["Ge", 0.3778, 0.625, 0.2165], ["Si", 0.6223, 0.375, 0.2165], ["Ge", 0.8778, 0.125, 0.2165], ["Si", 0.6223, 0.875, 0.2165], ["Ge", 0.8778, 0.625, 0.2165], ["Si", 0.0027, 0.25, 0.1732], ["Ge", 0.2472, 0.0, 0.1732], ["Si", 0.0027, 0.75, 0.1732], ["Ge", 0.2472, 0.5, 0.1732], ["Si", 0.5027, 0.25, 0.1732], ["Ge", 0.7472, 0.0, 0.1732], ["Si", 0.5027, 0.75, 0.1732], ["Ge", 0.7472, 0.5, 0.1732], ["Si", 0.1223, 0.125, 0.1299], ["Ge", 0.3778, 0.375, 0.1299], ["Si", 0.1223, 0.625, 0.1299], ["Ge", 0.3778, 0.875, 0.1299], ["Si", 0.6223, 0.125, 0.1299], ["Ge", 0.8778, 0.375, 0.1299], ["Si", 0.6223, 0.625, 0.1299], ["Ge", 0.8778, 0.875, 0.1299], ["Si", 0.002, 0.0068, 0.0841], ["Ge", 0.2447, 0.2512, 0.085], ["Si", 0.0047, 0.5062, 0.0867], ["Ge", 0.2407, 0.7576, 0.0827], ["Si", 0.5001, 0.0047, 0.0874], ["Ge", 0.7474, 0.2484, 0.0879], ["Si", 0.4975, 0.514, 0.0867], ["Ge", 0.746, 0.7489, 0.085], ["Si", 0.1226, 0.3859, 0.0425], ["Ge", 0.3844, 0.1312, 0.0422], ["Si", 0.1219, 0.894, 0.0358], ["Ge", 0.3783, 0.641, 0.039], ["Si", 0.6344, 0.3923, 0.0503], ["Ge", 0.8748, 0.1334, 0.0412], ["Si", 0.615, 0.8799, 0.0444], ["Ge", 0.8939, 0.6382, 0.0418], ["Si", 0.9844, 0.2795, 0.0017], ["Ge", 0.278, 0.0053, 0.9896], ["Si", 0.9766, 0.7899, 0.9943], ["Ge", 0.269, 0.4931, 0.9958], ["Si", 0.4993, 0.2887, 0.0102], ["Ge", 0.7472, 0.9916, 0.9996], ["Si", 0.4851, 0.7866, 0.9957], ["Ge", 0.7818, 0.4861, 0.0031], ["O", 0.0357, 0.3427, 0.6759], ["Y", 0.8751, 0.8586, 0.5313], ["Y", 0.0246, 0.4017, 0.6096], ["O", 0.5222, 0.6463, 0.719], ["Er", 0.8245, 0.4931, 0.504], ["Er", 0.5264, 0.3135, 0.843], ["O", 0.3689, 0.3807, 0.5483], ["O", 0.8205, 0.7516, 0.586], ["O", 0.8399, 0.6223, 0.8757], ["Er", 0.1102, 0.1961, 0.9073], ["Y", 0.273, 0.4946, 0.8709], ["O", 0.0585, 0.8811, 0.5603], ["O", 0.0712, 0.2026, 0.9728], ["O", 0.6205, 0.1326, 0.4503], ["O", 0.2842, 0.081, 0.9405], ["O", 0.2717, 0.2736, 0.4802], ["O", 0.8895, 0.4094, 0.5572], ["O", 0.8113, 0.7103, 0.4872], ["O", 0.3882, 0.8827, 0.9739], ["Y", 0.8061, 0.0776, 0.8948], ["Er", 0.7904, 0.8302, 0.8279], ["O", 0.025, 0.5848, 0.6427], ["Y", 0.5743, 0.0081, 0.5521], ["Er", 0.6543, 0.6307, 0.5865], ["O", 0.4022, 0.391, 0.9939], ["O", 0.7357, 0.3267, 0.481], ["O", 0.4391, 0.359, 0.7228], ["O", 0.7777, 0.7783, 0.6815], ["Y", 0.3845, 0.5188, 0.7583], ["O", 0.1448, 0.1285, 0.557], ["Y", 0.7151, 0.6392, 0.7238], ["O", 0.6497, 0.4935, 0.5397], ["O", 0.2796, 0.6851, 0.734], ["O", 0.1455, 0.5714, 0.8198], ["Er", 0.334, 0.2403, 0.7686], ["O", 0.1577, 0.6019, 0.4482], ["Y", 0.5898, 0.0252, 0.8254], ["O", 0.8897, 0.377, 0.9793], ["O", 0.008, 0.452, 0.475], ["O", 0.1614, 0.1701, 0.8005], ["Er", 0.2554, 0.2977, 0.6777], ["O", 0.1346, 0.0962, 0.4488], ["O", 0.9394, 0.2053, 0.6105], ["Y", 0.9627, 0.8372, 0.6988], ["Er", 0.7547, 0.9064, 0.6282], ["O", 0.735, 0.4514, 0.7113], ["O", 0.2156, 0.0987, 0.6439], ["Er", 0.7795, 0.2496, 0.5739], ["O", 0.2702, 0.5235, 0.9425], ["O", 0.5837, 0.9942, 0.6218], ["O", 0.6552, 0.1883, 0.6961], ["O", 0.5627, 0.7859, 0.5609], ["O", 0.1093, 0.8574, 0.6538], ["O", 0.4253, 0.3096, 0.9014], ["O", 0.8059, 0.03, 0.8255], ["Y", 0.5199, 0.4591, 0.9342], ["Y", 0.5844, 0.3725, 0.6734], ["O", 0.7249, 0.5371, 0.9543], ["Y", 0.1646, 0.758, 0.7844], ["O", 0.4108, 0.8855, 0.6926], ["O", 0.4521, 0.6612, 0.8042], ["O", 0.6318, 0.158, 0.8752], ["O", 0.3069, 0.7103, 0.6024], ["Er", 0.7942, 0.3616, 0.7694], ["Er", 0.0913, 0.3644, 0.8031], ["O", 0.4539, 0.9753, 0.8746], ["O", 0.9621, 0.4632, 0.7591], ["O", 0.4334, 0.2495, 0.6404], ["Er", 0.9415, 0.5963, 0.8104], ["Y", 0.5352, 0.3552, 0.5143], ["O", 0.2492, 0.8172, 0.8661], ["O", 0.858, 0.8829, 0.8938], ["O", 0.8958, 0.4048, 0.8316], ["Er", 0.2329, 0.9699, 0.7005], ["O", 0.2061, 0.3912, 0.7453], ["Y", 0.9881, 0.0694, 0.7898], ["O", 0.5173, 0.5585, 0.6299], ["Er", 0.317, 0.1881, 0.5847], ["Er", 0.8591, 0.2168, 0.6773], ["O", 0.634, 0.5965, 0.4472], ["Y", 0.2797, 0.0075, 0.8395], ["Y", 0.7563, 0.7368, 0.925], ["O", 0.1405, 0.3542, 0.8718], ["O", 0.0918, 0.0269, 0.8695], ["Y", 0.4592, 0.8081, 0.759], ["O", 0.2618, 0.8026, 0.4868], ["O", 0.455, 0.5845, 0.8865], ["O", 0.512, 0.9487, 0.485], ["O", 0.6337, 0.7776, 0.8709], ["O", 0.2107, 0.3368, 0.6112], ["O", 0.5798, 0.2014, 0.5516], ["O", 0.3577, 0.3988, 0.8161], ["Y", 0.0831, 0.5223, 0.7072], ["O", 0.0654, 0.9479, 0.7435], ["O", 0.3551, 0.9877, 0.5532], ["Y", 0.3275, 0.4958, 0.6023], ["O", 0.7605, 0.6587, 0.7903], ["O", 0.9012, 0.2009, 0.7518], ["O", 0.5539, 0.7336, 0.9549], ["O", 0.3322, 0.1306, 0.7144], ["O", 0.9146, 0.2309, 0.9018], ["O", 0.7391, 0.3259, 0.6314], ["Y", 0.227, 0.4531, 0.5037], ["Y", 0.8393, 0.4212, 0.8967], ["O", 0.0233, 0.7458, 0.9498], ["O", 0.9921, 0.7985, 0.8235], ["Y", 0.1708, 0.9927, 0.5148], ["O", 0.4478, 0.1449, 0.8115], ["O", 0.1641, 0.544, 0.5606], ["O", 0.6491, 0.4294, 0.8831], ["O", 0.7766, 0.0038, 0.5608], ["O", 0.8466, 0.8612, 0.9846], ["O", 0.6191, 0.4256, 0.7969], ["O", 0.0141, 0.6924, 0.7419], ["O", 0.5744, 0.258, 0.9685], ["Y", 0.3795, 0.7979, 0.5457], ["Er", 0.6129, 0.5901, 0.8361], ["O", 0.6257, 0.8812, 0.7832], ["Y", 0.4376, 0.783, 0.894], ["Y", 0.103, 0.7153, 0.6025], ["Y", 0.3862, 0.688, 0.6706], ["O", 0.8946, 0.0102, 0.6604], ["O", 0.98, 0.9517, 0.4778], ["Y", 0.056, 0.8381, 0.8872], ["Y", 0.5037, 0.0876, 0.6747], ["Er", 0.4932, 0.1273, 0.9243], ["O", 0.428, 0.4835, 0.4704], ["Er", 0.0538, 0.0435, 0.6122], ["O", 0.6833, 0.0246, 0.9502], ["O", 0.279, 0.5129, 0.6694], ["O", 0.2989, 0.9123, 0.7815]]}, "structure_after_r2scan": {"lattice_angstrom": [[11.106, 0.0, 0.0], [0.0, 11.106, 0.0], [0.0, 0.0, 32.06]], "sites_fractional": [["Si", 0.0105, 0.008, 0.4338], ["Ge", 0.2328, 0.2135, 0.4312], ["Si", 0.0378, 0.5104, 0.433], ["Ge", 0.228, 0.744, 0.4347], ["Si", 0.5351, 0.0108, 0.4391], ["Ge", 0.719, 0.2468, 0.4304], ["Si", 0.5081, 0.5192, 0.4309], ["Ge", 0.7388, 0.7081, 0.4374], ["Si", 0.1269, 0.366, 0.3893], ["Ge", 0.3849, 0.1045, 0.3925], ["Si", 0.1086, 0.8701, 0.389], ["Ge", 0.3793, 0.6402, 0.3905], ["Si", 0.6054, 0.376, 0.3865], ["Ge", 0.8769, 0.1308, 0.3936], ["Si", 0.6318, 0.8694, 0.3952], ["Ge", 0.8855, 0.6136, 0.3915], ["Si", 0.0003, 0.2491, 0.3466], ["Ge", 0.2445, 0.994, 0.3473], ["Si", 0.9965, 0.744, 0.3457], ["Ge", 0.2514, 0.5019, 0.3477], ["Si", 0.4936, 0.2415, 0.346], ["Ge", 0.75, 0.9988, 0.349], ["Si", 0.5079, 0.7563, 0.3472], ["Ge", 0.746, 0.4962, 0.3468], ["Si", 0.1223, 0.125, 0.3031], ["Ge", 0.3778, 0.375, 0.3031], ["Si", 0.1223, 0.625, 0.3031], ["Ge", 0.3778, 0.875, 0.3031], ["Si", 0.6223, 0.125, 0.3031], ["Ge", 0.8778, 0.375, 0.3031], ["Si", 0.6223, 0.625, 0.3031], ["Ge", 0.8778, 0.875, 0.3031], ["Si", 0.0027, 0.0, 0.2598], ["Ge", 0.2472, 0.25, 0.2598], ["Si", 0.0027, 0.5, 0.2598], ["Ge", 0.2472, 0.75, 0.2598], ["Si", 0.5027, 0.0, 0.2598], ["Ge", 0.7472, 0.25, 0.2598], ["Si", 0.5027, 0.5, 0.2598], ["Ge", 0.7472, 0.75, 0.2598], ["Si", 0.1223, 0.375, 0.2165], ["Ge", 0.3778, 0.125, 0.2165], ["Si", 0.1223, 0.875, 0.2165], ["Ge", 0.3778, 0.625, 0.2165], ["Si", 0.6223, 0.375, 0.2165], ["Ge", 0.8778, 0.125, 0.2165], ["Si", 0.6223, 0.875, 0.2165], ["Ge", 0.8778, 0.625, 0.2165], ["Si", 0.0027, 0.25, 0.1732], ["Ge", 0.2472, 0.0, 0.1732], ["Si", 0.0027, 0.75, 0.1732], ["Ge", 0.2472, 0.5, 0.1732], ["Si", 0.5027, 0.25, 0.1732], ["Ge", 0.7472, 0.0, 0.1732], ["Si", 0.5027, 0.75, 0.1732], ["Ge", 0.7472, 0.5, 0.1732], ["Si", 0.1223, 0.125, 0.1299], ["Ge", 0.3778, 0.375, 0.1299], ["Si", 0.1223, 0.625, 0.1299], ["Ge", 0.3778, 0.875, 0.1299], ["Si", 0.6223, 0.125, 0.1299], ["Ge", 0.8778, 0.375, 0.1299], ["Si", 0.6223, 0.625, 0.1299], ["Ge", 0.8778, 0.875, 0.1299], ["Si", 0.002, 0.0046, 0.0837], ["Ge", 0.245, 0.2494, 0.0852], ["Si", 0.0045, 0.5041, 0.0864], ["Ge", 0.2415, 0.7553, 0.083], ["Si", 0.4993, 0.0027, 0.0875], ["Ge", 0.7508, 0.2443, 0.0882], ["Si", 0.4998, 0.5094, 0.0868], ["Ge", 0.7466, 0.7467, 0.0857], ["Si", 0.1206, 0.3801, 0.0425], ["Ge", 0.3792, 0.1234, 0.042], ["Si", 0.1181, 0.8856, 0.0354], ["Ge", 0.3764, 0.6326, 0.0398], ["Si", 0.6308, 0.3805, 0.0504], ["Ge", 0.8735, 0.1273, 0.0397], ["Si", 0.6132, 0.8743, 0.0455], ["Ge", 0.8853, 0.6289, 0.0411], ["Si", 0.9853, 0.2727, 0.0007], ["Ge", 0.2764, 0.9939, 0.9891], ["Si", 0.9681, 0.7808, 0.9953], ["Ge", 0.2686, 0.4838, 0.9961], ["Si", 0.496, 0.2765, 0.0103], ["Ge", 0.7419, 0.9835, 0.9997], ["Si", 0.4847, 0.7763, 0.9979], ["Ge", 0.7738, 0.4722, 0.0025], ["O", 0.0145, 0.3165, 0.6781], ["Y", 0.8615, 0.8492, 0.5314], ["Y", 0.0019, 0.3613, 0.6124], ["O", 0.5117, 0.6244, 0.7205], ["Er", 0.8146, 0.4722, 0.5074], ["Er", 0.512, 0.2927, 0.8417], ["O", 0.3604, 0.3615, 0.5498], ["O", 0.7914, 0.7402, 0.5848], ["O", 0.8508, 0.5973, 0.8786], ["Er", 0.0978, 0.1825, 0.9045], ["Y", 0.2609, 0.487, 0.8679], ["O", 0.0446, 0.8664, 0.5608], ["O", 0.0715, 0.2033, 0.9693], ["O", 0.615, 0.1325, 0.4475], ["O", 0.2834, 0.0644, 0.9393], ["O", 0.2733, 0.2588, 0.4812], ["O", 0.8735, 0.3721, 0.5578], ["O", 0.8024, 0.7001, 0.4887], ["O", 0.3866, 0.8697, 0.9756], ["Y", 0.7966, 0.056, 0.8936], ["Er", 0.7729, 0.8071, 0.8287], ["O", 0.0278, 0.5505, 0.6369], ["Y", 0.5451, 0.9825, 0.5518], ["Er", 0.6266, 0.6236, 0.5819], ["O", 0.4009, 0.3817, 0.9951], ["O", 0.7272, 0.321, 0.4795], ["O", 0.4209, 0.3265, 0.7234], ["O", 0.7576, 0.759, 0.6812], ["Y", 0.3665, 0.4925, 0.7559], ["O", 0.1256, 0.1144, 0.5593], ["Y", 0.7037, 0.6152, 0.7239], ["O", 0.6388, 0.4796, 0.5395], ["O", 0.2649, 0.6644, 0.734], ["O", 0.1279, 0.5555, 0.8182], ["Er", 0.3102, 0.2151, 0.7703], ["O", 0.1539, 0.5973, 0.4471], ["Y", 0.5774, 0.0103, 0.8238], ["O", 0.8856, 0.3671, 0.9793], ["O", 0.9982, 0.4555, 0.4776], ["O", 0.1368, 0.1589, 0.8021], ["Er", 0.249, 0.2811, 0.6785], ["O", 0.129, 0.0899, 0.4489], ["O", 0.9221, 0.1747, 0.6129], ["Y", 0.9372, 0.827, 0.6998], ["Er", 0.7356, 0.888, 0.6282], ["O", 0.7204, 0.4258, 0.7113], ["O", 0.1993, 0.0778, 0.643], ["Er", 0.7642, 0.2126, 0.5753], ["O", 0.2748, 0.5102, 0.9425], ["O", 0.562, 0.9636, 0.6226], ["O", 0.6343, 0.1566, 0.6965], ["O", 0.5228, 0.7639, 0.556], ["O", 0.0795, 0.8456, 0.6537], ["O", 0.4191, 0.285, 0.9007], ["O", 0.792, 0.0049, 0.8249], ["Y", 0.5066, 0.4378, 0.9325], ["Y", 0.5713, 0.3386, 0.6749], ["O", 0.7127, 0.515, 0.9536], ["Y", 0.1392, 0.7399, 0.7798], ["O", 0.3888, 0.8689, 0.6956], ["O", 0.4326, 0.6294, 0.8035], ["O", 0.6227, 0.141, 0.8737], ["O", 0.2819, 0.708, 0.6127], ["Er", 0.7841, 0.3425, 0.7693], ["Er", 0.0784, 0.3514, 0.8038], ["O", 0.4534, 0.9515, 0.8755], ["O", 0.9484, 0.4451, 0.7599], ["O", 0.4145, 0.2236, 0.641], ["Er", 0.925, 0.5748, 0.8125], ["Y", 0.5279, 0.3344, 0.5154], ["O", 0.2422, 0.7953, 0.8748], ["O", 0.8435, 0.8602, 0.8929], ["O", 0.8836, 0.382, 0.8307], ["Er", 0.212, 0.9529, 0.6979], ["O", 0.1899, 0.3688, 0.7453], ["Y", 0.9725, 0.0518, 0.7896], ["O", 0.4977, 0.5517, 0.626], ["Er", 0.2959, 0.1742, 0.5856], ["Er", 0.8372, 0.1858, 0.6785], ["O", 0.6283, 0.5901, 0.4475], ["Y", 0.2707, 0.9771, 0.8456], ["Y", 0.7528, 0.7101, 0.9254], ["O", 0.1287, 0.3445, 0.8718], ["O", 0.0809, 0.0036, 0.872], ["Y", 0.4384, 0.7826, 0.7616], ["O", 0.2472, 0.806, 0.4851], ["O", 0.4443, 0.566, 0.8854], ["O", 0.5062, 0.9524, 0.483], ["O", 0.6295, 0.7396, 0.8721], ["O", 0.1952, 0.3253, 0.6111], ["O", 0.5719, 0.1782, 0.5513], ["O", 0.3425, 0.3763, 0.8155], ["Y", 0.0665, 0.4964, 0.7064], ["O", 0.0539, 0.9286, 0.7435], ["O", 0.3342, 0.971, 0.5537], ["Y", 0.3149, 0.4845, 0.6026], ["O", 0.7467, 0.6351, 0.7918], ["O", 0.8754, 0.1758, 0.7512], ["O", 0.5526, 0.7199, 0.9574], ["O", 0.3056, 0.1103, 0.7153], ["O", 0.9066, 0.2091, 0.9008], ["O", 0.7215, 0.2872, 0.6327], ["Y", 0.2407, 0.448, 0.5], ["Y", 0.827, 0.3987, 0.8956], ["O", 0.0099, 0.7327, 0.9505], ["O", 0.9735, 0.7757, 0.8221], ["Y", 0.1586, 0.985, 0.5143], ["O", 0.4289, 0.1259, 0.8125], ["O", 0.2202, 0.5808, 0.5486], ["O", 0.6359, 0.4125, 0.8808], ["O", 0.7592, 0.9887, 0.5634], ["O", 0.8415, 0.8556, 0.9848], ["O", 0.6095, 0.3996, 0.7964], ["O", 0.994, 0.6719, 0.7368], ["O", 0.5654, 0.2425, 0.9678], ["Y", 0.3359, 0.7668, 0.5488], ["Er", 0.5926, 0.5664, 0.8343], ["O", 0.6057, 0.8534, 0.7873], ["Y", 0.4335, 0.7617, 0.8981], ["Y", 0.0878, 0.7059, 0.6052], ["Y", 0.376, 0.6701, 0.6722], ["O", 0.8708, 0.9906, 0.6615], ["O", 0.9678, 0.9492, 0.4777], ["Y", 0.0413, 0.8126, 0.8868], ["Y", 0.4806, 0.0584, 0.6749], ["Er", 0.4893, 0.1117, 0.9234], ["O", 0.4281, 0.4681, 0.4696], ["Er", 0.0383, 0.0213, 0.6122], ["O", 0.6761, 0.0152, 0.9504], ["O", 0.2766, 0.4868, 0.6721], ["O", 0.2817, 0.8837, 0.7875]]}, "definitions": "The barrier for holes is the channel's valence edge less the insulator's, and that for electrons is the insulator's conduction edge less the channel's. By our own rule, the glass's valence edge passes over one filled level for every 20 anions, which in oxides usually puts it 0.2 to 0.7 eV under the highest, and with nitrogen can put it further. Its conduction edge passes over up to as many empty levels that are spread over fewer than ten atoms.", "run_times": ["r²SCAN and HSE06 on the channel's crystal in our DFT code (8 atoms): 40 s on 16 vCPUs (AMD EPYC).", "melt, quench and vibrations of the glass with PET-MAD, 6 runs (100 atoms): 2,174 to 2,250 s each on 4 vCPUs (AMD EPYC).", "r²SCAN relaxation of the glass in our DFT code, 6 runs (100 atoms): 109 to 441 s each on 16 vCPUs (AMD EPYC, Intel Xeon).", "levels of the glass in our DFT code, once with HSE06 and twice with dielectric-dependent PBE0, 6 runs (100 atoms): 219 to 550 s each on 16 vCPUs (AMD EPYC, Intel Xeon).", "melt and quench of the insulator on the channel with PET-MAD, 10 runs (219 atoms): 588 to 1,283 s each on 16 vCPUs (AMD EPYC, Intel Xeon).", "r²SCAN relaxation of the stack in our DFT code, 10 runs (219 atoms): 233 to 487 s each on 16 vCPUs (AMD EPYC, Intel Xeon)."]}